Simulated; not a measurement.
{"formula": "BaCaMgSbAs", "space_group": "Cmc2_1", "property": "second-order optical susceptibility", "method": {"name": "r²SCAN perturbation theory to third order, for the electrons at low frequency with the ions held, on the structure from r²SCAN+rVV10", "program": "The DFT code, with our own scripts for the figures over directions", "known_error": "In our tests on CdTe, ZnGeP₂, GaAs and ZnO, whose gaps in r²SCAN are under 1.5 eV, the largest entries were 1.2, 1.2, 1.35 and 3.2 times those measured with infrared light (ZnO's by Zu et al., arXiv:2304.14532), and a smaller entry was far rougher."}, "notes": ["The response has local fields but no excitons, and keeps r²SCAN's own gap, which is about 0.9 eV on its k-mesh, though a mesh can miss the band edges.", "d is half of χ⁽²⁾, in Voigt's notation with x, y and z along a, b and c. Symmetry, and Kleinman's at low frequency, gives the entries that aren't listed, and all change sign in the inverted crystal.", "A powder's d is Kurtz and Perry's root mean square over orientations, which ignores phase matching. The largest d is a size, without its sign.", "The values leave out spin–orbit coupling.", "The remaining notes are on the crystal's structure and ground state.", "Without spin–orbit coupling, a narrow gap in r²SCAN+rVV10 of a compound of Sb, Te, Hg or Tl can be too wide as well as too narrow."], "structure": {"cell": {"a": 4.596, "b": 18.399, "c": 7.204}, "sites": [["Ba", "4a", 0, 0.1913, 0], ["Ca", "4a", 0, 0.0203, 0.2775], ["Mg", "4a", 0, 0.4113, 0.117], ["Sb", "4a", 0, 0.1648, 0.511], ["As", "4a", 0, 0.4478, 0.4893]], "relaxed_in": "r²SCAN+rVV10", "starting_structure": "a calculated one from the Open Quantum Materials Database"}, "values": {"powder_d_pm_per_V": 13.2, "largest_d_with_pump_and_harmonic_polarised_alike_pm_per_V": 21.8, "light_polarised_for_that_d": "at θ = 46° from z and φ = 0° from x", "d_pm_per_V": {"d31": -15.7, "d33": -14.7, "d32": -0.69}, "refractive_indices_for_light_polarised": {"along a": 2.938, "along b": 2.944, "along c": 2.874}, "miller_ratio_pm_per_V": 0.031}, "ground_state": {"method": "r²SCAN+rVV10", "program": "dft", "energy_above_hull_meV_per_atom": 8, "magnetic_order": "none"}, "notes_on_the_results": {"notes": ["Miller's ratio is the powder's d over the cube of the mean linear susceptibility. The run bounds its own numerical error at 0.11 pm/V in an entry of d."]}, "run_times": {"this_property": ["r²SCAN DFPT Raman tensors and χ⁽²⁾ with their ground state (10 atoms, 36 k-points, 288-point k-mesh for the density and further k-points of its own for the field's response): 3.8 min on 16 vCPUs (AMD EPYC)."]}}